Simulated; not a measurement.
{"film": "amorphous In–Zn oxide (In:Zn = 1:2)", "defect": "an oxygen vacancy", "method": "Plane-wave PAW DFT in VASP 6.6.1, with the potentials In_d, Ga_d_GW, Zn, O and H, at 450 eV, in a periodic amorphous cell of about 72 metal atoms, made self-consistent at the one k-point (¼, ¼, ¼). Each run begins with a rough one in PBEsol, which in a charged cell gives a BRMIX warning, as it starts from neutral atoms. Every run is a single point at a structure that r²SCAN relaxed in our DFT code, in a cell that a learned potential had quenched. A defect's structure is a minimum from a search about one site. It needn't be the lowest there, nor its charge the stable one. The cell has one defect for about 100 O, and a uniform background cancels any charge. Its O are matched to the perfect film's by the least movement, which also names any vacant site, and a distance from the defect is from the nearest of that site and its H. r²SCAN and LAK are meta-GGAs, and HSE06 is a screened hybrid. A shift is a core electron's binding energy, as XPS sees it, less its element's mean in the perfect cell. An initial-state shift has no hole, and is that of the depth of r²SCAN's 1s level, for the metals too. A shift with the hole comes from the cost in total energy of taking an electron from one atom's O 1s, In 3d, Ga 2p or Zn 2p shell and out of the cell, while the valence electrons relax, without spin, and the atoms and the other core electrons are held. That cost less the 1s level's depth is set against its mean over eight O, or two atoms of that metal, drawn at random from the perfect cell, and the difference is added to the initial-state shift. A defect's cell is aligned with the perfect one on the levels of the half of the atoms that lie furthest from the defect. The atoms described are any hydroxyl's O, the nearest metal to any H on metal and, where electrons are trapped, the nearby metal or pair of metals whose spheres gain most s electrons in r²SCAN. Beside an H, those must also match the metals that hold the electrons in our DFT code. If that leaves no O or no metal, the most changed one is added, which is that within 4 Å whose 1s level the defect moves most, up or down. In, Ga and Zn count as bonded to O within 2.65, 2.35 and 2.5 Å, and to H within 2.45, 2.2 and 2.25, and H to O within 1.3.", "film's_making": "The film is modelled by 7 cubic, periodic and stoichiometric cells of 156 atoms, with no surface and no hydrogen of their own. A learned potential cooled each from a melt, at 10 K/ps from 1,900 to 700 K, at no pressure. 1 more of this film's cells was dropped for beginning to crystallise. r²SCAN relaxed the cells to zero pressure, though a cube keeps a shear stress of about 1 GPa, and aged them: it put a vacancy (neutral, and +2) or a proton at each O, or a hydride beside each metal atom, relaxed, undid that and relaxed again, and kept any form that was over 0.04 eV lower with no O–O or metal–metal bond. A wider search can still find lower ones. A sputtered or ALD film isn't made so, and its structure may differ.", "known_errors": "An initial-state shift can have the wrong sign beside a defect: in our first 450 or so defects, r²SCAN's hole added 0.4 to 1.0 eV at a hydroxyl, and took 0.3 to 1.0 eV from a metal with trapped electrons, 0.2 ± 0.1 from a hydride's metal and 0.1 ± 0.2 from an O beside a vacancy. Beside a charged defect that was alone, with no free carriers, the shifts would be roughly 0.2 eV higher for each positive charge and lower for each negative one, which can be 100% of them, and that isn't added. The few drawn atoms leave the zero of the shifts with a hole unsure by about 0.04 eV, or 8% of a shift of 0.5 eV. In five defects' cells, a cutoff of 600 eV or four k-points moved r²SCAN's shifts by at most 0.01 eV, or 2% of their mean size. Between gases, such shifts were within about 5% of those of PySCF with all electrons, though each metal had only two or three gases. No larger cell was tried, and no second code has repeated a film.", "lab_check": "Against hydroxyls' measured O 1s shifts in eight crystalline hydroxides and oxyhydroxides, r²SCAN's were 14% (0.16 eV) off on average, mostly too small, which passes our bar of 25%. LAK's and HSE06's were 12% off. In amorphous InGaZnO₄, ZnGa₂O₄ and ZnAl₂O₄, seven separations of O 1s from a metal's line, less the same in that metal's own oxide, were 92% (0.23 eV) off in r²SCAN, which misses that bar, though the sources themselves scatter by 0.1 to 0.3 eV. The shifts of metal–metal bonds in GaSe and InSe had the right sign and were 33% too small, but are too few for a test. No shift at a vacancy or a hydride was checked.", "series": "XPS shifts: oxygen vacancies in amorphous In–Zn oxide (In:Zn = 1:2)", "cell": {"name": "cell 1, site 98", "atoms_with_no_defect": "In24 Zn48 O84", "side_Å": 12.46, "film's_density_g/cm³": 6.17}, "charge": "+2", "metals_about_the_vacant_site_in_the_perfect_film": "In4", "atoms_within_4_Å_of_the_defect_or_described_below,_by_their_numbers_in_this_cell,_xyz_in_Å": "the vacant site: 0.00 0.00 0.00; O 107: -1.12 -1.50 -0.07; In 9: 0.85 -1.93 0.40; In 0: -2.08 0.32 0.46; O 116: 1.78 1.36 -0.36; In 13: 0.84 0.23 -2.23; O 90: 2.00 -1.12 -1.17; O 150: -1.48 2.09 -0.46; O 145: 1.97 -0.77 1.65; In 6: 1.72 1.41 1.76; O 148: -1.18 -0.14 -2.76; Zn 36: 0.64 2.88 -0.62; Zn 53: -1.29 -1.99 -2.04; O 117: -2.07 -0.31 2.51; O 93: 0.36 2.23 -2.56; O 74: 0.42 3.03 1.58; Zn 51: 3.41 0.19 -0.55; In 15: -1.77 2.15 -2.58; O 82: 0.44 -2.83 -2.51; O 119: 0.92 0.86 3.66; O 140: -3.91 -0.43 0.04", "about_this_form": ["The film doesn't go back once this defect is undone, so its changes include a lasting rearrangement."], "atoms": [{"line": "O 1s of atom 107", "is": "the most changed O within 4 Å", "neighbours_(and_how_many_O_each_metal_has)": "Zn at 2.04 Å (4 O), In at 2.06 Å (4 O), In at 2.13 Å (4 O)", "from_the_defect_Å": 1.87, "in_the_perfect_film": "Zn at 2.04 Å (4 O), In at 2.12 Å (5 O), In at 2.16 Å (6 O), In at 2.25 Å (6 O)", "moved_from_there_Å": 1.45, "initial-state_shift_in_r²SCAN_eV": 0.55, "of_which_the_change_from_the_perfect_film_eV": 0.7, "shift_with_the_hole_eV": {"r²SCAN": 0.43, "LAK": 0.48, "HSE06": 0.5}}, {"line": "In 3d of atom 0", "is": "the most changed metal within 4 Å", "neighbours": "O at 2.03, 2.08, 2.13 and 2.14 Å; nearest metal Zn at 2.94 Å", "from_the_defect_Å": 2.15, "in_the_perfect_film": "O at 2.04, 2.11, 2.12, 2.20 and 2.26 Å; nearest metal Zn at 2.84 Å", "moved_from_there_Å": 0.36, "initial-state_shift_in_r²SCAN_eV": 0.63, "of_which_the_change_from_the_perfect_film_eV": 0.49, "shift_with_the_hole_eV": {"r²SCAN": 0.52, "LAK": 0.54, "HSE06": 0.6}}], "other_atoms_within_4_Å": {"columns": "the atom (and its neighbours), its distance from the defect in Å, its initial-state shift in r²SCAN, and the change in that from the perfect film, in eV", "rows": ["In 9 (4 O, was 5 O) 2.15 0.62 0.19", "O 116 (In2Zn2, was InZn3) 2.27 -0.18 -0.04", "In 13 (5 O, was 6 O) 2.39 0.44 0.40", "O 90 (In2Zn2) 2.57 0.19 0.45", "O 150 (In2Zn2) 2.60 0.76 0.62", "O 145 (In3Zn) 2.68 0.12 -0.07", "In 6 (5 O, was 6 O) 2.84 0.02 -0.13", "O 148 (In2Zn2) 3.01 0.22 0.33", "Zn 36 (5 O) 3.01 -0.07 0.06", "Zn 53 (4 O) 3.13 0.06 -0.33", "O 117 (In3Zn) 3.27 0.70 0.51", "O 93 (In2Zn2) 3.41 0.19 -0.04", "O 74 (InZn3) 3.44 -0.27 0.06", "Zn 51 (4 O) 3.46 0.12 0.25", "In 15 (6 O) 3.80 -0.01 0.05", "O 82 (Zn4, was In2Zn3) 3.81 0.03 -0.61", "O 119 (In3, was In3Zn) 3.87 -0.14 -0.24", "O 140 (In2Zn) 3.94 -0.23 0.39"]}, "initial-state_shifts_in_r²SCAN_of_the_cell's_83_O": {"mean_change_from_the_perfect_film_of_the_12_within_4_Å_eV": 0.17, "greatest_eV": {"here": 0.76, "at_the_same_sites_in_the_perfect_film": 0.64}, "number_over_+0.8_eV": {"here": 0, "at_the_same_sites_in_the_perfect_film": 0}}, "rough_addition_to_the_shifts_beside_the_defect_if_it_were_alone,_with_no_background_or_free_carriers,_as_a_point_charge_in_the_film's_calculated_static_permittivity_eV": 0.38, "mean_seconds_for_one_hole_on_16_vCPUs,_with_the_last_two_starting_from_r²SCAN's_orbitals": {"the start in PBEsol": 221, "r²SCAN": 352, "LAK": 354, "HSE06": 1947}, "run_times": ["r²SCAN ground state, with core levels and field gradients, in VASP, 2 runs (155 to 156 atoms): 585 to 695 s each on 16 vCPUs (AMD EPYC).", "single points with a core hole in r²SCAN, then LAK, then HSE06, in VASP, 2 runs (155 atoms): 2,721 to 3,032 s each on 16 vCPUs (Intel Xeon).", "LAK ground state, with core levels and field gradients, in VASP (155 atoms): 968 s on 16 vCPUs (AMD EPYC).", "HSE06 ground state, with core levels and field gradients, in VASP (155 atoms): 2,685 s on 16 vCPUs (AMD EPYC)."]}